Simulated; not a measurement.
{"formula": "Rh2CuGe", "space_group": "P4/mmm", "property": "optical response and colour of a metal", "method": {"name": "r²SCAN", "program": "dft", "known_error": "In our tests on 21 metals, its reflectance near 633 nm missed the measured one by 4 percentage points in the median, but by 19 to 28 in copper, TiN and AuAl₂, and in an earlier test by 38 in VN."}, "notes": ["The spectrum is that of independent particles, without local fields or spin–orbit coupling. The free electrons' damping isn't calculated, but taken as 0.1 eV. The transitions between bands are smeared by 0.1 eV, and their lifetimes, which would smooth peaks and dips, are left out.", "A reflectance is a flat surface's at normal incidence, and the colour is that of its mirror reflection in daylight. They and ε are means over polarisations. The film is free-standing and has that mean ε, and the sunlight is AM1.5G. The sphere is far smaller than the wavelength, and a value for a range is a mean over photon energy.", "r²SCAN puts the filled d bands of Cu too high, so any transitions from them begin too low, in a true metal by some tenths of an eV.", "The lowest plasmon is taken as the first energy at which ε₁ rises through zero with an ε₂ under 2, or under 5 if that zero is sharp. The strongest peak of energy loss can lie far higher. Over 8 eV ε₁ often grazes zero, so the plasmon can be many eV wide, and another zero could have counted. Its energy hasn't been tested against measurement."], "structure": {"cell": {"a": 4.211, "c": 2.963}, "sites": [["Rh", "2e", 0, 0.5, 0.5], ["Cu", "1a", 0, 0, 0], ["Ge", "1c", 0.5, 0.5, 0]], "relaxed_in": "r²SCAN", "starting_structure": "a calculated one from the Open Quantum Materials Database"}, "values": {"unscreened_plasma_energy_of_free_electrons_eV": 3.74, "least_unscreened_plasma_energy_over_polarisations_eV": 3.47, "polarisation_of_plasmon_and_onset": "along c", "lowest_plasmon_eV": 19.75, "interband_onset_eV": null, "reflectance_percent": {"450 nm": 52, "550 nm": 52, "633 nm": 52, "650 nm": 52}, "permittivity_at_633_nm": {"ε1": 3.6, "ε2": 20}, "interband_ε2": {"0.5 eV": 43, "0.75 eV": 28, "1 eV": 23, "1.25 eV": 29, "1.5 eV": 29, "2 eV": 20, "3 eV": 15, "5 eV": 6.8}, "colour_CIELAB": {"L*": 77, "a*": 1, "b*": 0, "C*": 1}, "sunlight_absorbed_by_an_opaque_piece_percent": 45, "daylight_through_a_10_nm_film_percent": 22, "width_of_hyperbolic_range_eV": 0.0, "absorption_of_a_small_sphere_in_water_um2_per_um3": {"400 to 700 nm": 13, "700 to 1350 nm": 4.7}, "mean_interband_ε2_from_800_to_2500_nm": 29}, "ground_state": {"method": "r²SCAN", "program": "dft", "energy_above_hull_meV_per_atom": 90, "magnetic_order": "none"}, "notes_on_the_results": {"notes": ["The free electrons' plasma energy is 3.74 eV (3.5 across c and 4.2 along c). The plasmon is given for light polarised along c, where the crystal conducts best. That polarisation's ε₁ first rises through zero at 0.87 eV, but with an ε₂ of 18 that is too damped to count as a plasmon. The lowest zero that is sharp, or has little loss, is the plasmon at 19.75 eV.", "Up to 8 eV, the mean ε₂ of the transitions between bands has local peaks of 31 at 1.4 eV and 9.9 at 6.4 eV. For light polarised along c, the ε₂ of the transitions between bands is already over 1 at 0.3 eV, the lowest energy that is looked at, so no onset is given. A clear window, in which it stays under 1 just above the plasmon, is looked for only where the plasmon lies under 5 eV.", "At 633 nm, depending on the polarisation, it reflects 54% across c and 47% along c, a contrast of 7 points.", "The absorption of a small sphere of it in water has no strong, clear peak between 0.5 and 5 eV, but rises to 54 μm² per μm³ by 5 eV. The sphere's plasmon needs ε₁ near −3.5 and a small ε₂.", "From 6.37 eV to 6.88 eV, ε₁ is negative for one polarisation and positive for another, and that is the widest of several such stretches. But to count as hyperbolic it has to be larger in size than ε₂ in both, and no such range is 0.05 eV wide. Within that stretch it comes nearest at 6.52 eV, where ε is −1.4 + 8.7i across c and 1.8 + 11i along c.", "The remaining notes are on the crystal's structure and ground state.", "The crystal lies 90 meV per atom above another structure of this formula, one from the Materials Project in space group Fm-3m."]}, "run_times": {"this_property": ["r²SCAN single point with independent-particle optics (4 atoms, 1,000 k-points, 62 bands, k·p interpolation between the k-points): 25 s on 4 vCPUs (Intel Xeon)."]}}